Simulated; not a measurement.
{"formula": "ScAs3O9", "space_group": "Cc", "property": "spontaneous polarisation and its reversal", "method": {"name": "r²SCAN, by the Berry phase along a path from a relaxed non-polar structure, at 0 K", "program": "The DFT code, with our own scripts for that structure, the path, the branch and the barrier", "known_error": "In our tests on 22 ferroelectric phases, the polarisation at 0 K was typically 28% from the one measured at finite temperature and usually too high, by half or more in all five with barriers under 5 meV per atom. At worst it was 6.6 times the measured one in SrBi₂Ta₂O₉ and 3.5 times in Sn₂P₂S₆, or 1.9 and 2.3 times other published values, which we took up only after seeing those misses. No measurement tests the barrier or the field."}, "notes": ["The polarisation is the change from the reference, a non-polar structure halfway to the reversed crystal, on the one branch that the Berry phase follows over 7 points of a path from there to the crystal, which are interpolated and not relaxed. It is the charge that this route carries, and one that moves other atoms, or turns whole molecules, can give another size or the opposite sign.", "The components add as vectors along the cell's oblique axes, and so aren't projections.", "The reference was relaxed with its symmetry held, and is given with its own axes, origin and order of sites.", "The reference is the top of the path. Another route could be easier.", "The ideal field comes from the path's steepest slope of the energy against the polarisation, with the whole crystal turning over at once. Real crystals switch at far lower fields, by moving the walls between domains, if they don't break down first.", "Of three far references that were found, DFT was given only the two that a learned potential, PET-OMat, chose after relaxing each itself. No value here is the potential's.", "References were sought only in the crystal's primitive cell. An antipolar order that needs a larger cell wasn't tried, and could lie far lower, even below the crystal.", "The remaining notes are on the crystal's structure and ground state.", "The gap in r²SCAN is typically 20 to 30% too narrow, by our tests."], "caution": "Some of these results are doubtful; see the notes after them.", "values": {"spontaneous_polarisation_μC_per_cm2": 1.7, "switching_barrier_upper_bound_meV_per_atom": 20.0, "polar_well_depth_upper_bound_meV_per_atom": 20.0, "ideal_switching_field_upper_bound_MV_per_cm": 194, "its_components_along_the_axes_μC_per_cm2": {"a": -0.6, "c": 1.3}, "quanta_between_branches_μC_per_cm2": {"a": 58.9, "c": 42.1}, "shifts_along_the_polarisation_Å": {"Sc": 0.06, "As1": 0.07, "As2": -0.09, "As3": 0.04, "O1": 0.09, "O2": 0.15, "O3": -0.03, "O4": -0.18, "O5": 0.14, "O6": -0.11, "O7": -0.2, "O8": 0.02, "O9": 0.11}, "reference_band_gap_eV": 4.07, "reference_energy_above_the_crystal_meV_per_atom": 20.0, "reference_structure": {"space_group": "C2/c", "cell": {"a": 14.12, "b": 6.944, "c": 10.067, "beta": 126.02}, "sites": [["Sc", "4c", 0.25, 0.25, 0], ["As", "4e", 0, 0.4583, 0.25], ["As", "8f", 0.1156, 0.0966, 0.1812], ["O", "4a", 0, 0, 0], ["O", "8f", 0.0539, 0.3188, 0.1664], ["O", "8f", 0.106, 0.4218, 0.9087], ["O", "8f", 0.1401, 0.0265, 0.8374], ["O", "8f", 0.2259, 0.1369, 0.1715]]}}, "structure": {"cell": {"a": 14.098, "b": 6.803, "c": 10.083, "beta": 127.53}, "sites": [["Sc", "4a", 0, 0.2323, 0], ["As", "4a", 0.1373, 0.107, 0.8233], ["As", "4a", 0.2382, 0.4435, 0.7203], ["As", "4a", 0.3606, 0.0791, 0.6731], ["O", "4a", 0.0259, 0.1107, 0.8338], ["O", "4a", 0.1296, 0.0526, 0.1952], ["O", "4a", 0.1483, 0.3425, 0.7673], ["O", "4a", 0.1521, 0.3935, 0.0761], ["O", "4a", 0.2519, 0.2579, 0.6124], ["O", "4a", 0.2784, 0.0954, 0.0162], ["O", "4a", 0.3664, 0.488, 0.3941], ["O", "4a", 0.4019, 0.0255, 0.3474], ["O", "4a", 0.4621, 0.1721, 0.6605]], "relaxed_in": "r²SCAN", "starting_structure": "a calculated one from the Alexandria database"}, "ground_state": {"method": "r²SCAN", "program": "dft", "energy_above_hull_meV_per_atom": 20, "magnetic_order": "none"}, "notes_on_the_results": {"notes": ["The shifts of the crystal's sites run from the reference to the crystal, and are measured from the mean of the O atoms. The largest shift in any direction is 0.74 Å, of O.", "The path has a gap at every point that was calculated.", "The search went on to far references, which take a large shear, or a shift of over 1.2 Å for some atom or 0.56 Å as a root mean square. Their paths' values are printed only for comparison, since a real crystal may well not switch by so long a route.", "A far one, in space group C2/c, lies 200 meV per atom above the crystal. Its unrelaxed path's barrier is 233 meV per atom, and it carries 34.5 μC/cm².", "A far one, in space group C2/c, lies 202 meV per atom above the crystal. Its unrelaxed path's barrier is 258 meV per atom, and it carries 32.8 μC/cm²."]}, "run_times": {"this_property": ["r²SCAN relaxation, 5 runs (26 atoms): from 8 s (36 k-points, 2 steps) to 19 s (30 k-points, 13 steps) on 16 vCPUs, summing to 66 s.", "r²SCAN single point, 3 runs (26 atoms): from 15 s (100 k-points) to 29 s (108 k-points) on 16 vCPUs (Intel Xeon), summing to 61 s.", "r²SCAN single point with band energies, 6 runs (26 atoms): from 11 s (36 k-points, bands at 10 k-points) to 32 s (30 k-points, bands at 76 k-points) on 16 vCPUs (Intel Xeon), summing to 2.0 min.", "r²SCAN single point with Berry-phase polarisation, 27 runs (26 atoms, 4×4×4 k-mesh): 6 to 26 s each on 16 vCPUs, summing to 7.6 min.", "The learned potential PET-OMat, screening of polarisation-switching paths (26 atoms, 3 paths): 30 s on 4 vCPUs (AMD EPYC).", "Together these used 3.2 vCPU-hours."]}}